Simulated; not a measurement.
{"formula": "Sc2FeIr5B2", "space_group": "P4/mbm", "property": "relaxed structure and formation energy", "method": {"name": "r²SCAN", "program": "our DFT code", "known_error": "On magnetic metals in our tests, it missed measured formation enthalpies by 0.08 eV per atom and volumes by 2% on average. Its competing phases and elements may have used one too. Put on one zero, their energies agreed within 0.13 meV per atom in nine of ten, but about one magnetic run in fifty ended in another state."}, "notes": ["A learned potential took the relaxation's first steps, and DFT finished it. No distortion of lower symmetry was looked for, except any that an order of spins or orbitals brings, so the crystal may be unstable against one.", "The values with spin–orbit coupling rest on a further run, with no atom moved and the spins started along c. All the others leave it out. In our tests on six compounds, our DFT code and VASP differed by 0.01 eV per atom on average in the coupling's effect on the formation energy.", "The hull is built from a list of measured and predicted phases of these elements, in the same method. Most of those were relaxed by a learned potential and then loosely by DFT, which in a few left the potential's cell as it was.", "In our tests the cohesive energies of 22 transition metals missed by 0.4 eV per atom on average, and a compound carries its elements' errors in proportion.", "The states at the Fermi level are averaged over about 0.1 eV.", "A label such as Ir1 counts that element's sites, in the structure's order.", "Our list of phases has no other structure of this formula, so none was compared.", "r²SCAN puts the magnetic metals Cr, Fe and Co too low in energy beside many of their compounds, so one that has been made can seem unstable, most of all where that element is among its competing phases. In our tests, the formation energies of CoSb, Co₂P, Zr₂Co, HfCo₂, FeGe, FeSi and Cr₃Si lay about 0.1 to 0.2 eV per atom above measured ones, but those of Pt's alloys with Cr or Fe (CrPt₃, FePt, FePt₃ and Fe₃Pt) lay about as far below.", "r²SCAN can give a metal moments that are too large, or that the real one lacks, and can choose the wrong order."], "structure": {"cell": {"a": 9.356, "c": 3.035}, "sites": [["Sc", "4g", 0.1765, 0.6765, 0], ["Fe", "2a", 0, 0, 0], ["Ir", "2c", 0, 0.5, 0.5], ["Ir", "8j", 0.0696, 0.2158, 0.5], ["B", "4g", 0.375, 0.875, 0]], "relaxed_in": "r²SCAN", "before_relaxation": {"source": "a measured one from the Crystallography Open Database", "space_group": "P4/mbm", "cell": {"a": 9.373, "c": 3.028}, "sites": [["Sc", "4g", 0.1765, 0.6765, 0], ["Fe", "2a", 0, 0, 0], ["Ir", "2c", 0, 0.5, 0.5], ["Ir", "8j", 0.0693, 0.2166, 0.5], ["B", "4g", 0.376, 0.876, 0]]}}, "values": {"formation_energy_eV_per_atom": -0.813, "energy_above_hull_meV_per_atom": 0, "cohesive_energy_eV_per_atom": 6.89, "band_gap_eV": 0.0, "states_at_fermi_level_per_eV_per_atom": 0.24, "unenhanced_sommerfeld_coefficient_mJ_per_K2_per_mol_of_atoms": 0.57, "density_g_per_cm3": 14.11, "volume_Å3_per_atom": 13.28, "magnetic_order": "ferromagnetic", "kind_of_order_is_decided_in_this_method": true, "net_moment_μB_per_formula_unit": 4.57, "formation_energy_with_spin_orbit_eV_per_atom": -0.795, "band_gap_with_spin_orbit_eV": 0.0, "states_at_fermi_level_with_spin_orbit_per_eV_per_atom": 0.25, "dimensions_of_bonding": 3, "is_polar": false, "nearest_neighbours_Å": {"Ir–B": 2.19, "Fe–Ir": 2.61, "Sc–B": 2.63}, "neighbours": {"Sc": "3 B (1 at 2.63 and 2 at 2.86 Å), 10 Ir (2 at 2.78, 4 at 2.84 and 4 at 2.94 Å) and 2 Sc at 3.03 Å", "Fe": "8 Ir at 2.61 Å and 2 Fe at 3.03 Å", "Ir1": "4 B at 2.24 Å, 6 Ir (4 at 2.74 and 2 at 3.03 Å) and 4 Sc at 2.78 Å", "Ir2": "2 B at 2.19 Å (88° apart), 2 Fe at 2.61 Å, 6 Ir at 2.74 to 3.03 Å and 4 Sc (2 at 2.84 and 2 at 2.94 Å)", "B": "6 Ir (4 at 2.19 and 2 at 2.24 Å) and 3 Sc (1 at 2.63 and 2 at 2.86 Å)"}, "shortest_distances_of_other_pairs_Å": {"Sc–Fe": 3.45}, "lowest_mixture_of_other_formulas": [{"formula": "Sc2Ir5B3", "space_group": "P4/mbm", "share_of_atoms": 0.444, "formation_energy_eV_per_atom": -0.839, "structure_is_from": "our own calculations"}, {"formula": "Sc3Ir5B2", "space_group": "P4/mbm", "share_of_atoms": 0.222, "formation_energy_eV_per_atom": -0.961, "structure_is_from": "the Materials Project"}, {"formula": "Sc2Ir6B", "space_group": "Fm-3m", "share_of_atoms": 0.2, "formation_energy_eV_per_atom": -0.825, "structure_is_from": "OQMD"}, {"formula": "Fe3Ir", "space_group": "P4/mmm", "share_of_atoms": 0.133, "formation_energy_eV_per_atom": -0.164, "structure_is_by_analogy": true}], "energy_above_that_mixture_meV_per_atom": -40}, "measured": ["Measured at an unlisted temperature: a = 9.373 Å and c = 3.028 Å (Nagelschmitz and Jung, Chemistry of Materials 10, 3189, 1998; COD 4001733). The relaxed volume is 0.1% smaller. In the measured cell, the relaxed fractional coordinates put every atom within 0.02 Å of its measured place.", "Measured: volume 13.30 Å³/atom (diffraction)."], "notes_on_the_results": {"notes": ["The formation energy is relative to hcp Sc (ferromagnetic in r²SCAN, unlike the real metal; the moments lower it by about 40 meV per atom), ferromagnetic bcc Fe, fcc Ir and α-rhombohedral B.", "The relaxed crystal is itself among the listed phases, one from the Materials Project, and the Materials Project or the COD lists a sample in its space group.", "Its electrons could fill whole bands, but these overlap the next by at least 0.85 eV."]}, "run_times": {"relaxation_and_ground_state": ["Our DFT code, r²SCAN single point, 2 runs (20 atoms): 19 s (162 k-points, light settings) and 22 s (32 k-points, spin-polarised) on 4 vCPUs (AMD EPYC).", "Our DFT code, r²SCAN single point, 16 runs (spin-polarised): from 11 s (20 atoms, 162 k-points, light settings) to 1.8 min (40 atoms, 160 k-points) on 16 vCPUs (AMD EPYC), summing to 9.7 min.", "Our DFT code, r²SCAN relaxation, 4 runs (spin-polarised): from 22 s (20 atoms, 144 k-points, 5 steps) to 2.1 min (40 atoms, 72 k-points, 5 steps) on 16 vCPUs (AMD EPYC), summing to 4.5 min.", "Our DFT code, r²SCAN single point with band energies (20 atoms, 320 k-points, bands at 114 k-points, spin-polarised): 34 s on 16 vCPUs (AMD EPYC).", "Our DFT code, r²SCAN single point with density of states (20 atoms, 90 k-points, 720-point k-mesh for the density of states, spin-polarised): 24 s on 16 vCPUs (AMD EPYC).", "Our DFT code, r²SCAN+SOC single point with density of states (20 atoms, 90 k-points, 720-point k-mesh for the density of states): 5.7 min on 16 vCPUs (AMD EPYC).", "Together these used 5.6 vCPU-hours."]}}